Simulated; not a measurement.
{"formula": "BaSrGa3", "space_group": "Cmcm", "property": "relaxed structure and formation energy", "method": {"name": "r²SCAN", "program": "dft", "known_error": "On alloys and other crystals with few anions or none in our tests, it missed measured formation enthalpies by 0.05 eV per atom and volumes by 1.5% on average. Its competing phases and elements may have used one too. Put on one zero, their energies agreed within 0.13 meV per atom in nine of ten, but about one magnetic run in fifty ended in another state."}, "notes": ["A learned potential took the relaxation's first steps, and DFT finished it. No distortion of lower symmetry was looked for, except any that an order of spins or orbitals brings, so the crystal may be unstable against one.", "The hull is built from a list of measured and predicted phases of these elements, in the same method. Most of those were relaxed by a learned potential and then loosely by DFT, which in a few left the potential's cell as it was.", "The states at the Fermi level are averaged over about 0.1 eV.", "A label such as Ga1 counts that element's sites, in the structure's order.", "Our list of phases has no other structure of this formula, so none was compared."], "structure": {"cell": {"a": 4.846, "b": 28.187, "c": 4.362}, "sites": [["Ba", "4c", 0, 0.1975, 0.25], ["Sr", "4c", 0, 0.9346, 0.25], ["Ga", "4c", 0, 0.3432, 0.25], ["Ga", "4c", 0, 0.5219, 0.25], ["Ga", "4c", 0, 0.6103, 0.25]], "relaxed_in": "r²SCAN", "before_relaxation": {"source": "a calculated one from the Alexandria database", "space_group": "Cmcm", "cell": {"a": 4.868, "b": 28.381, "c": 4.398}, "sites": [["Ba", "4c", 0, 0.1984, 0.25], ["Sr", "4c", 0, 0.9342, 0.25], ["Ga", "4c", 0, 0.3416, 0.25], ["Ga", "4c", 0, 0.5224, 0.25], ["Ga", "4c", 0, 0.6109, 0.25]]}}, "values": {"formation_energy_eV_per_atom": -0.537, "energy_above_hull_meV_per_atom": 20, "cohesive_energy_eV_per_atom": 3.01, "band_gap_eV": 0.0, "states_at_fermi_level_per_eV_per_atom": 0.69, "unenhanced_sommerfeld_coefficient_mJ_per_K2_per_mol_of_atoms": 1.63, "density_g_per_cm3": 4.84, "volume_Å3_per_atom": 29.79, "magnetic_order": "none", "dimensions_of_bonding": 3, "is_polar": false, "nearest_neighbours_Å": {"Ga–Ga": 2.49, "Ba–Ga": 3.45, "Sr–Ga": 3.45}, "neighbours": {"Ba": "7 Ga (2 at 3.45, 4 at 3.46 and 1 at 4.11 Å), 2 Sr at 4.32 Å and 6 Ba (2 at 4.36 and 4 at 4.40 Å)", "Sr": "12 Ga at 3.45 to 3.54 Å", "Ga1": "2 Ga at 2.54 Å (118° apart), 5 Ba (4 at 3.46 and 1 at 4.11 Å) and 2 Sr at 3.54 Å", "Ga2": "3 Ga (1 at 2.49 and 2 at 2.51 Å) and 6 Sr (2 at 3.45 and 4 at 3.48 Å)", "Ga3": "3 Ga (1 at 2.49 and 2 at 2.54 Å), 2 Ba at 3.45 Å and 4 Sr at 3.50 Å"}, "lowest_mixture_of_other_formulas": [{"formula": "SrGa2", "space_group": "P6/mmm", "share_of_atoms": 0.6, "formation_energy_eV_per_atom": -0.602, "structure_is_from": "the Materials Project"}, {"formula": "Ba8Ga7", "space_group": "P2_13", "share_of_atoms": 0.231, "formation_energy_eV_per_atom": -0.468, "structure_is_from": "the Materials Project"}, {"formula": "Ba5Ga6", "space_group": "P6_3/mcm", "share_of_atoms": 0.169, "formation_energy_eV_per_atom": -0.515, "structure_is_from": "the Materials Project"}], "energy_above_that_mixture_meV_per_atom": 20}, "notes_on_the_results": {"notes": ["The formation energy is relative to bcc Ba, fcc Sr (ferromagnetic in r²SCAN, unlike the real metal; the moments lower it by about 8 meV per atom) and α-Ga.", "The relaxed crystal is itself among the listed phases, one from Alexandria.", "The relaxation ended with a net 0.23 μB in its cell of 10 atoms, which counts as only a trace, so the final run had no spin."]}, "run_times": {"relaxation_and_ground_state": ["The learned potential PET-MAD, first guess at the structure, which DFT may not use (10 atoms): 17 s on 4 vCPUs (AMD EPYC).", "r²SCAN single point, 4 runs (10 atoms): from 17 s (112 k-points, light settings) to 29 s (280 k-points) on 4 vCPUs (AMD EPYC), summing to 90 s.", "r²SCAN relaxation (10 atoms, 140 k-points, spin-polarised, 5 steps): 34 s on 16 vCPUs (AMD EPYC).", "r²SCAN single point with band energies (10 atoms, 144 k-points, bands at 166 k-points): 18 s on 16 vCPUs (AMD EPYC).", "Together these used 21 vCPU-minutes."]}}